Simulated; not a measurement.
{"formula": "Ni6Sb2P", "space_group": "P-62m", "property": "orbital make-up of the electronic states", "method": {"name": "r²SCAN, with Löwdin's projections of the states", "program": "our DFT code", "known_error": "In our tests on 61 crystals, our DFT code and VASP agreed within 0.05 eV on a centre and 1 point on a share nine times in ten, but another choice of orbitals often changes a share by 10 to 60% of itself, and typically moves a centre by 0.1 eV, or by 0.3 for an early metal's d and 0.7 for a metal's p."}, "notes": ["Our DFT code projects the states on free atoms' orbitals, made orthogonal by Löwdin's method, and our own script averages over energy, so counts and shares are approximate.", "A shell's centre is the mean energy of the middle 80% of its filled states, over all its element's atoms, and its marks are the means around their 10% and 90% points. Its count includes its share of the bonds, so a formally empty shell has one too.", "Energies are from the Fermi level, and states are counted down to −12 eV, or −17 for Sb 5s, Sb 5p and P 3p. A shell may have gaps between its marks, so its centre is a mean and needn't be a level. Weight in a distant band can pull a mark far out, and the centre too.", "Densities of states are of both spins, and are converged to about 5%, except beside narrow peaks and in dips. Those at the Fermi level are averaged over about 0.1 eV, so beside a steep edge they take in its tail.", "The rest of the states lies in shells that aren't named, such as most elements' outer s, or in no orbital, as between the atoms. Most metals' empty p shells aren't projected on, so their neighbours' counts and shares take in part of that weight.", "These states are calculated without spin–orbit coupling, which would split Sb 5p."], "values": {"filled_shells": {"Ni 3d": {"electrons_per_atom": 8.9, "centre_eV": -2.36, "lower_mark_eV": -4.2, "upper_mark_eV": -1.2}, "Sb 5s": {"electrons_per_atom": 1.7, "centre_eV": -10.79, "lower_mark_eV": -12.2, "upper_mark_eV": -5.1}, "Sb 5p": {"electrons_per_atom": 3.7, "centre_eV": -4.76, "lower_mark_eV": -7.3, "upper_mark_eV": -1.8}, "P 3p": {"electrons_per_atom": 3.8, "centre_eV": -6.35, "lower_mark_eV": -7.9, "upper_mark_eV": -3.2}}, "states_at_the_fermi_level_per_eV_per_atom": 0.67, "mean_states_per_eV_per_atom_in_ranges_from_the_fermi_level": {"−1.5 to 0 eV": 0.84, "−0.3 to 0 eV": 0.67, "0 to 0.3 eV": 0.65, "0 to 1.5 eV": 0.52}, "shares_at_the_fermi_level_percent": {"Ni 3d": 67, "Sb 5p": 14, "P 3p": 6, "Sb 5s": 4, "the rest": 8}, "states_at_the_fermi_level_per_eV_per_atom_of_its_element": {"Ni 3d": 0.68, "Sb 5s": 0.12, "Sb 5p": 0.44, "P 3p": 0.37}}, "structure": {"cell": {"a": 6.333, "c": 3.475}, "sites": [["Ni", "3f", 0.2316, 0, 0], ["Ni", "3g", 0.6448, 0, 0.5], ["Sb", "2c", "1/3", "2/3", 0], ["P", "1b", 0, 0, 0.5]], "relaxed_in": "r²SCAN", "starting_structure": "a calculated one from the Alexandria database"}, "ground_state": {"method": "r²SCAN", "program": "our DFT code", "energy_above_hull_meV_per_atom": 111, "magnetic_order": "none"}, "notes_on_the_results": {"notes": ["Within 1.5 eV of the Fermi level the density of states, per eV and atom and averaged over about 0.1 eV, is highest (2.29) at the lower end of that range. Within 1.5 eV of the Fermi level it is lowest (0.17) at −0.70 eV."]}, "run_times": {"this_property": ["Our DFT code, r²SCAN single point with density of states (9 atoms, 490 k-points, 2,736-point k-mesh for the density of states): 95 s on 4 vCPUs (Intel Xeon)."]}}